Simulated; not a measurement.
{"formula": "Ba6Sb3O", "space_group": "Cmc2_1", "property": "Mössbauer parameters", "of": {"nucleus": "121Sb"}, "method": {"name": "r²SCAN+rVV10", "program": "dft", "known_error": "In our tests its isomer shifts missed 16 measured ones by 0.5 mm/s on average, and its quadrupole couplings missed 83 measured ones of various elements, three of them Sb's, by 10% in the median."}, "notes": ["The parameters are for atoms at rest. Velocities are for the γ ray of 37.13 keV. The coupling is eQVzz, for the ground level's tabulated quadrupole moment Q of −543 mb (Stone, IAEA, INDC(NDS)-0833, 2021). A site's number counts its element's sites in the structure's order.", "The hyperfine field rests on the calculated magnetic order, leaves out its orbital and dipolar parts, and isn't given as a value. At Sb in Pd₂MnSb it was 15% too large (Phys. Rev. C 13, OSTI 7362589).", "The isomer shift is against InSb, from the density at the nucleus by a straight line that is fitted to the measured shifts of 16 sites. In our tests that line put InSb itself at +0.47 mm/s, and not at zero. How well it ranks similar crystals hasn't been tested.", "Spin–orbit coupling is left out, which can move the gradients at and beside Sb. In our tests it moved some heavy elements' by next to nothing, and Bi's in Bi₂Se₃ by over half.", "The gradients are those of the magnetic state, whose order, uneven filling of the orbitals or slight distortion can give a site a gradient or an asymmetry that the structure's symmetry forbids.", "Where the asymmetry is near 1, the signs and Vzz's axis say little.", "The remaining notes are on the crystal's structure and ground state.", "r²SCAN+rVV10 can give a metal moments that are too large, or that the real one lacks, and can choose the wrong order."], "caution": "The crystal's structure or ground state is in some doubt; see the notes after the results.", "values": {"sites": {"Sb1": {"isomer_shift_mm_per_s": 1.09, "quadrupole_coupling_mm_per_s": -2.54, "Vzz_1e21_V_per_m2": 5.8, "asymmetry": 0.96, "Vzz_axis": "along a", "contact_hyperfine_field_T": null}, "Sb2": {"isomer_shift_mm_per_s": 1.02, "quadrupole_coupling_mm_per_s": 3.05, "Vzz_1e21_V_per_m2": -6.96, "asymmetry": 0.64, "Vzz_axis": "at 44° to its shortest bond (to Ba)", "contact_hyperfine_field_T": null}}, "mean_isomer_shift_mm_per_s": 1.05}, "structure": {"cell": {"a": 13.337, "b": 16.524, "c": 7.938}, "sites": [["Ba", "4a", 0, 0.0457, 0], ["Ba", "4a", 0, 0.2121, 0.4451], ["Ba", "8b", 0.1464, 0.2573, 0.9882], ["Ba", "8b", 0.1529, 0.4841, 0.4431], ["Sb", "4a", 0, 0.3772, 0.7219], ["Sb", "8b", 0.1792, 0.1049, 0.6746], ["O", "4a", 0, 0.1843, 0.1249]], "relaxed_in": "r²SCAN+rVV10", "starting_structure": "a calculated one from the Alexandria database"}, "ground_state": {"method": "r²SCAN+rVV10", "program": "dft", "energy_above_hull_meV_per_atom": 118, "magnetic_order": "ferromagnetic", "kind_of_order_is_decided_in_this_method": false}, "notes_on_the_results": {"notes": ["At Sb1 the calculation gives a contact hyperfine field of +1.0 T, counted as positive along the crystal's net spin moment.", "At Sb2 the calculation gives a contact hyperfine field of +2.0 T, counted as positive along the crystal's net spin moment.", "By Löwdin's projections, Sb1's valence shell holds 1.53 s and 4.01 p electrons, of which the p orbital along the axis of Vzz holds 1.33 electrons, and the two across it 1.34 each on average; Sb2's valence shell holds 1.55 s and 4.04 p electrons, of which the p orbital along the axis of Vzz holds 1.35 electrons, and the two across it 1.34 each on average. These counts move charge from anions to cations, so they compare only between sites with like neighbours, and to about 0.03 electron. In our tests an imbalance of under 0.2 electron followed the gradient poorly. In a few test crystals an s electron was worth about −19 mm/s of shift, and a p electron +1.", "The remaining notes are on the crystal's structure and ground state.", "The magnetic order is undecided, since a rougher run with opposed spins, which are slight within the atomic spheres, ended near or below parallel spins and wasn't followed up."]}, "run_times": {"this_property": ["r²SCAN+rVV10 single point with electric field gradients, 2 runs (20 atoms, spin-polarised): 3.6 min (120 k-points) and 4.6 min (216 k-points) on 16 vCPUs (AMD EPYC).", "r²SCAN+rVV10 single point (20 atoms, 120 k-points, spin-polarised): 3.0 min on 16 vCPUs (AMD EPYC).", "Together these used 3.0 vCPU-hours."]}}